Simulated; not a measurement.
{"formula": "Ca2MgO2Br2", "space_group": "I4/mmm", "property": "band gap", "method": {"name": "HSE06, without phonons or spin–orbit coupling, but for the values that name the coupling", "program": "dft", "known_error": "In our tests on crystals other than halides to which it gave 4 to 6 eV, HSE06 missed 14 measured band gaps by 0.4 eV on average, nearly always too narrow, and 28 edges of absorption by as much, either way."}, "notes": ["Coordinates of k are in the reciprocal axes of the conventional cell."], "values": {"band_gap_eV": 5.53, "gap_type": "indirect", "valence_top_at": "zone-boundary point k = (0.5, 0.5, 0.5)", "conduction_bottom_at": "Γ", "least_direct_gap_eV": 5.82, "least_direct_gap_at": "Γ", "band_gap_with_spin_orbit_eV": 5.53}, "structure": {"cell": {"a": 3.944, "c": 16.489}, "sites": [["Ca", "4e", 0, 0, 0.4099], ["Mg", "2a", 0, 0, 0], ["O", "4c", 0, 0.5, 0], ["Br", "4e", 0, 0, 0.1716]], "relaxed_in": "r²SCAN+rVV10", "starting_structure": "a calculated one from the Alexandria database"}, "ground_state": {"method": "r²SCAN+rVV10", "program": "dft", "energy_above_hull_meV_per_atom": 64, "band_gap_eV": 4.52, "magnetic_order": "none"}, "notes_on_the_results": {"notes": ["Spin–orbit coupling doesn't change the gap in r²SCAN on this structure, and so is taken not to change HSE06's."]}, "run_times": {"this_property": ["HSE06 single point with band energies (7 atoms, 75 k-points, bands at 3 k-points): 11 s on 16 vCPUs (Intel Xeon).", "r²SCAN single point, 2 runs (7 atoms): 5 s (64 k-points) and 7 s (400 k-points) on 4 vCPUs (Intel Xeon).", "r²SCAN single point with band energies, 2 runs (7 atoms, 64 k-points): 5 s (bands at 8 k-points) and 15 s (bands at 60 k-points) on 4 vCPUs (Intel Xeon).", "r²SCAN+SOC single point with band energies (7 atoms, 64 k-points, with a search for the band edges over many further k-points): 9 s on 16 vCPUs (Intel Xeon).", "Together these used 7.5 vCPU-minutes.", "Of these, the runs added for a study of the band edges with spin–orbit coupling (methods run: r²SCAN, r²SCAN+SOC) used 4.5 vCPU-minutes.", "A calculation may also rest on runs that weren't added for it."]}}